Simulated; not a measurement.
{"formula": "Sr2InTaO6", "space_group": "C2/m", "property": "point defect", "of": {"defect": "Ti on Ta's site"}, "method": {"name": "r²SCAN supercell at one k-point, searched from several starting structures in PBEsol, relaxed in VASP, given its energies by single points in our DFT code, corrected for its size, and set against HSE06's band edges", "program": "VASP 6.6.1 for the supercells' structures, with our DFT code for their energies, our DFT code for the band edges and the permittivity, and pydefect 0.10.1 for the correction", "known_error": "Twenty-four acceptors' levels were 0.26 eV from measured ones on average, and mostly too deep, and localised holes were up to 0.8 eV too deep; formation energies were 0.5 eV off for Schottky and Frenkel pairs, nearly all in halides, and a like calculation of neutral oxygen vacancies was 0.8 eV off. All those tests but the oxygen vacancies' had VASP's energies for the supercells, and not our DFT code's. The cells weren't relaxed again in our DFT code, which would usually change the energies only slightly. A capture's relaxation and emission peak are more sensitive to that."}, "notes": ["Charges from +3 to −2 were calculated, in a supercell of 60 atoms whose images lie 9.9 Å apart. There, at one mean-value k-point, away from Γ, VASP relaxed 22 defect structures with PBEsol, and then, with r²SCAN, the best at each charge that the defect held. A relaxation stops, often at its first step in the second functional, once it is predicted to gain under 4 meV more in the first or 8 meV in the second, and that gain is counted. One that runs out of steps may have up to 50 meV left. The size correction (after Kumagai and Oba) uses a static permittivity of 18 to 32 by axis.", "Where Ti has a partly filled d or f shell, its levels are less sure, since r²SCAN misplaces such a shell.", "The remaining notes are on the crystal's structure and ground state.", "In a wide-gap oxide of Ti, V, Nb, Ta, Mo or W, the gap in r²SCAN is typically 0 to 15% below the measured edge of absorption, by our tests."], "caution": "Some of these results are doubtful; see the notes after them.", "values": {"host_band_gap_eV": 5.72, "stable_charges": [1, 0, -1, -2], "further_charges_may_be_stable": true, "transition_levels": [{"charges": "+1/0", "above_valence_band_eV": null, "below_conduction_band_eV": null}, {"charges": "0/-1", "above_valence_band_eV": 1.17, "below_conduction_band_eV": 4.55, "kind": "hole localised at the defect"}, {"charges": "-1/-2", "above_valence_band_eV": 5.38, "below_conduction_band_eV": 0.34}], "formation_energy_with_fermi_level_at_valence_band_top_eV": {"+1": null, "0": 1.5, "-1": 2.66, "-2": 8.04}, "formation_energy_with_fermi_level_in_mid_gap_eV": -0.2, "growth_for_these_energies": {"favours_the_defect": "most", "chemical_potentials_from_elements_at_0_K_eV": {"Ti": -8.89, "Ta": -9.85}, "in_equilibrium_with": ["O₂ gas at 1000 K and 1 bar", "solid SrIn₂O₄ from the Materials Project", "solid Sr₃Ti₂O₇ from the Materials Project"]}, "unpaired_electrons": {"+1": null, "0": 1, "-1": 0, "-2": 1}, "capture_of_a_carrier": {"charge_before": 0, "captures": "electron", "zero_phonon_line_eV": 4.55, "relaxation_energy_eV": 1.27, "mean_phonon_energy_meV": 52, "huang_rhys_factor": 24.3, "classical_barrier_to_nonradiative_capture_eV": 2.12, "emission_peak_if_radiative_eV": 3.28, "emission_width_at_300_K_eV": 0.69}}, "structure": {"cell": {"a": 9.923, "b": 5.746, "c": 5.785, "beta": 125.39}, "sites": [["Sr", "4i", 0.2495, 0, 0.7412], ["In", "2a", 0, 0, 0], ["Ta", "2d", 0, 0.5, 0.5], ["O", "4i", 0.261, 0, 0.1848], ["O", "8j", 0.0415, 0.2585, 0.3029]], "relaxed_in": "r²SCAN", "starting_structure": "a calculated one from the Materials Project"}, "ground_state": {"method": "r²SCAN", "program": "our DFT code", "energy_above_hull_meV_per_atom": 0, "magnetic_order": "none"}, "notes_on_the_results": {"notes": ["Aligned by the mean electrostatic potential, HSE06's valence-band top lies 0.75 eV below r²SCAN's, and its conduction-band bottom 0.30 eV above r²SCAN's, whose gap is 4.67 eV with the supercell's settings. These values leave out spin–orbit coupling, which narrows the ground state's gap by 0.02 eV. Unless it is said below, a deep level stays put while those edges move, so its depth changes by that edge's shift.", "The formation energies and levels are from single points in our DFT code with r²SCAN, at the same k-point, on the structures that VASP relaxed: the perfect cell's and the defect's at charges of +3, +2, +1, 0, −1 and −2, and also as the trapped hole distorts it. The elements' energies are our DFT code's too, as the chemical potentials are. The structures, the spins, the orbitals that decide which states count and the relaxation that follows a capture are VASP's. So are r²SCAN's own gap and band edges above, and the energy by which the perfect crystal traps a carrier, which therefore compares only roughly with the energies here.", "At the level (0/−1) the hole is localised on a pair of O that were 2.76 Å apart. Its energy is taken from the orbital that it empties, in the distorted cell with that orbital filled, since r²SCAN would spread it out, and moves with the valence-band top from r²SCAN to HSE06.", "At a charge of −1, it has 6 O at 1.97 Å, where Ta had 6 O at 1.99 Å. At a charge of −2, with one unpaired electron and 91% of the atoms' spin on one Ti, it has 6 O at 2.01 to 2.08 Å, where Ta had 6 O at 1.99 Å. At a charge of +1, it has 6 O at 1.83 to 2.13 Å, where Ta had 6 O at 1.99 Å, and lies 0.3 Å off the site, and one O atom has moved 0.9 Å off its site, and two O have formed a bond of 1.53 Å. At a charge of 0 the defect has the localised hole. It is shared by two O, which close from 2.76 to 2.39 Å and hold 41% of its orbital each.", "At a charge of 0 the defect can capture an electron from the conduction-band bottom, which frees 4.55 eV. The atoms then move, by 4.3 amu^½ Å in mass-weighted distance, and give 1.27 eV to phonons, so the emission peaks at 3.28 eV. Of that relaxation, 0.39 eV is the correction for the cell's size, mostly for the ions' polarisation beyond it. The motion and its forces are only those within the cell. By the forces that set off that motion, the phonons' mean energy is 52 meV, and so the Huang–Rhys factor is 24. That makes the band 0.61 eV wide at half its height in the cold, and 0.69 eV at 300 K. The two states' parabolas cross 2.1 eV up, which is the classical barrier to capture without light. Any error in HSE06's gap passes into these energies. Stiff modes rule the phonons' mean energy, so the Huang–Rhys factor is a lower bound. This isn't the light of a transition within Ti's own d or f shells, which wasn't calculated. The electron is taken from its band's edge, though by this method it first traps itself in this crystal, by 0.34 eV, which would lower the zero-phonon line by as much. In our tests in GaN, this method's emission peaks were 0.15 to 0.9 eV too low.", "A state at a charge of +2 isn't counted, since this method can't put a further, loosely held hole on the same footing as the trapped first one.", "By this method a hole also traps itself in the perfect crystal, by 0.60 eV, so no more than the rest of its depth binds it to the defect.", "O₂ is taken as no richer than at 1000 K and 1 bar, and all else is at 0 K. With the Fermi level less than 3.06 eV below the conduction-band bottom its energy is below zero, so it would form until it had pushed the Fermi level back.", "By this method, the last electron at a charge of −2 is bound hardly more deeply, if at all, than one that traps itself in the perfect crystal, which gains 0.34 eV with its self-interaction avoided. So it may belong or pass to the host, and that charge may not be stable. The charge 0 is stable by only 0.07 eV, which is within this method's error, so it may not be stable at all. This Ti has no valence electron left to give once the defect's charge is −1, so at +1 the further holes are on the host's atoms. Only the nearest neighbours are listed, so longer bonds may be left out. In such a compound of Ta, HSE06's gap may be too wide as well as too narrow, and the levels' depths err with it. The edges' error also passes into the formation energies of charged states, and of those with a shallow or localised carrier.", "Another form of this crystal is 4 meV per atom lower, so this one may be unstable to a distortion that this supercell can't hold.", "With two or more holes, this defect may have a lower structure than the search found, since two O atoms can then bond, and not every pair was tried. So the values that this is likeliest to change aren't given, and the others are for the structures that were found."]}, "run_times": {"this_property": ["Our DFT code, r²SCAN single point, 9 runs: from 10 s (10 atoms, 4×4×4 k-mesh) to 61 s (60 atoms, 1 k-point, spin-polarised, charged cell) on 4 vCPUs, summing to 4.6 min.", "Our DFT code, HSE06 single point with band energies (10 atoms, 48 k-points, bands at 4 k-points): 37 s on 16 vCPUs (AMD EPYC).", "Our DFT code, r²SCAN single point with band energies, 2 runs (10 atoms, 5×5×5 k-mesh): 10 s (bands at 16 k-points) and 11 s (bands at 4 k-points) on 4 vCPUs.", "Our DFT code, r²SCAN DFPT Γ-point phonons, permittivity and Born charges with their ground state (10 atoms, 4×4×4 k-mesh, further k-points of its own for the field's response): 16 s on 16 vCPUs (AMD EPYC).", "pydefect, finite-size charge corrections, 33 runs: 2 to 5 s each on 4 vCPUs, summing to 96 s.", "Its runs, timed or not, include those on the perfect crystal, and any on an element, but not those behind its hull of competing phases."]}}